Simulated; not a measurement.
{"formula": "Ag2MgSiTe4", "space_group": "I-42m", "property": "relaxed structure and formation energy", "method": {"name": "r²SCAN+rVV10", "program": "dft", "known_error": "On compounds with a large volume per atom in our tests, it missed measured formation enthalpies by 0.06 eV per atom and volumes by 1.7% on average. Its competing phases and elements may have used any of our builds. Put on one zero, their energies agreed within 0.13 meV per atom in nine of ten, but about one magnetic run in fifty ended in another state."}, "notes": ["A learned potential took the relaxation's first steps, and DFT finished it. No distortion of lower symmetry was looked for, except any that an order of spins or orbitals brings, so the crystal may be unstable against one.", "The values with spin–orbit coupling rest on a further run, with no atom moved. All the others leave it out.", "The hull is built from a list of measured and predicted phases of these elements, in the same method. Most of those were relaxed by a learned potential and then loosely by DFT, which in a few left the potential's cell as it was.", "In our tests the cohesive energies of 22 transition metals missed by 0.4 eV per atom on average, and a compound carries its elements' errors in proportion.", "The formation energy is relative to fcc Ag, hcp Mg, diamond Si and trigonal Te.", "Our list of phases has no other structure of this formula, so none was compared.", "r²SCAN+rVV10 puts Cu's and Ag's filled d levels too high, so such a compound's gap is typically 0.6 to 1.1 eV too narrow, and can close.", "With spin–orbit coupling a gap in r²SCAN+rVV10 is usually too narrow, so it needn't be nearer the real one than the gap without."], "values": {"formation_energy_eV_per_atom": -0.295, "energy_above_hull_meV_per_atom": 30, "cohesive_energy_eV_per_atom": 3.17, "band_gap_eV": 0.99, "gap_is_direct": true, "least_direct_gap_eV": 0.99, "density_g_per_cm3": 5.25, "volume_Å3_per_atom": 30.8, "magnetic_order": "none", "formation_energy_with_spin_orbit_eV_per_atom": -0.286, "band_gap_with_spin_orbit_eV": 0.81, "least_direct_gap_with_spin_orbit_eV": 0.81, "dimensions_of_bonding": 3, "is_polar": false, "nearest_neighbours_Å": {"Si–Te": 2.53, "Ag–Te": 2.76, "Mg–Te": 2.83}, "neighbours": {"Ag": "4 Te at 2.76 Å [AgTe₄ tetrahedron]", "Mg": "4 Te at 2.83 Å [MgTe₄ tetrahedron, angles 106 to 116°]", "Si": "4 Te at 2.53 Å [SiTe₄ tetrahedron]", "Te": "1 Si at 2.53 Å, 2 Ag at 2.76 Å and 1 Mg at 2.83 Å"}, "lowest_mixture_of_other_formulas": [{"formula": "Ag8SiTe6", "space_group": "Pmn2_1", "share_of_atoms": 0.469, "formation_energy_eV_per_atom": -0.085, "structure_is_from": "Alexandria"}, {"formula": "Si2Te3", "space_group": "P1", "share_of_atoms": 0.234, "formation_energy_eV_per_atom": -0.097, "structure_is_from": "our own calculations"}, {"formula": "MgTe", "space_group": "P6_3mc", "share_of_atoms": 0.156, "formation_energy_eV_per_atom": -1.029, "structure_is_from": "the Materials Project"}, {"formula": "MgTe2", "space_group": "Pa-3", "share_of_atoms": 0.141, "formation_energy_eV_per_atom": -0.716, "structure_is_from": "the Materials Project"}], "energy_above_that_mixture_meV_per_atom": 30}, "structure": {"cell": {"a": 6.27, "c": 12.535}, "sites": [["Ag", "4d", 0, 0.5, 0.25], ["Mg", "2a", 0, 0, 0], ["Si", "2b", 0, 0, 0.5], ["Te", "8i", 0.2297, 0.2297, 0.3799]], "relaxed_in": "r²SCAN+rVV10", "before_relaxation": {"source": "a calculated one, made by putting other elements into a structure from the Materials Project or the Crystallography Open Database and relaxing it with the learned potential PET-OMat", "space_group": "I-42m", "cell": {"a": 6.378, "c": 12.599}, "sites": [["Ag", "4d", 0, 0.5, 0.25], ["Mg", "2a", 0, 0, 0], ["Si", "2b", 0, 0, 0.5], ["Te", "8i", 0.2296, 0.2296, 0.379]]}}, "notes_on_the_results": {"notes": ["Through its 4 Te, Ag shares corners with 4 Ag (Ag–Te–Ag 107°), 4 Mg and 4 Si. Through its 4 Te, Mg shares corners with 8 Ag and 4 Si. Through its 4 Te, Si shares corners with 8 Ag and 4 Mg.", "No moments survive from a start with parallel spins.", "The band gap is direct, at Γ."]}, "run_times": {"relaxation_and_ground_state": ["The learned potential PET-MAD, first guess at the structure, which DFT may not use (8 atoms): 9 s on 4 vCPUs (Intel Xeon).", "r²SCAN+rVV10 single point, 4 runs (8 atoms): from 14 s (36 k-points, spin-polarised) to 22 s (147 k-points) on 4 vCPUs (Intel Xeon), summing to 73 s.", "r²SCAN+rVV10 relaxation (8 atoms, 75 k-points, 4 steps): 9 s on 4 vCPUs (AMD EPYC 9R45).", "r²SCAN+rVV10 single point with band energies, 4 runs (8 atoms, 5×5×5 k-mesh): from 14 s (bands at 11 k-points) to 19 s (bands at 61 k-points) on 4 vCPUs (Intel Xeon), summing to 65 s.", "r²SCAN+rVV10+SOC single point with band energies (8 atoms, 75 k-points, bands at 7 k-points): 50 s on 4 vCPUs (Intel Xeon Platinum 8488C).", "r²SCAN+rVV10+SOC single point with band energies (8 atoms, 75 k-points, with a search for the band edges over many further k-points): 4 s on one H100 GPU.", "Together these used 14 vCPU-minutes and 4 s of an H100."]}}